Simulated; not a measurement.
{"formula": "NbV2B4", "space_group": "Immm", "property": "surface energy and work function", "of": {"face": "(0 1 1)", "termination": "B, with B at 0.22 Å and V at 0.74 Å beneath it as cut"}, "method": {"name": "r²SCAN on a slab", "program": "dft", "known_error": "In our r²SCAN tests, work functions were 0.2 eV too low on average and up to 0.7 (37 faces of 16 crystals), and five elements' mean surface energies within 21% of measurement; compounds' are untested."}, "notes": ["The surface stress is rough: in our test on one face of a metal, it went from 0.8 to 1.9 N/m with the mesh and the thickness.", "The cut breaks 28.8 Nb–B (2.38 to 2.45 Å), 28.8 V–B (2.24 to 2.28 Å), 19.2 V–V (2.74 to 3.15 Å), 4.8 B–B (1.86 Å) and 4.8 Nb–Nb (3.15 Å) bonds per nm², for the two new faces together.", "The slab is bare and stoichiometric. A learned potential (PET-OMat) chose its cut and starting positions, from which r²SCAN relaxed it. A reconstruction may have been missed, and no other thickness was tried."], "structure": {"cell": {"a": 3.033, "b": 3.148, "c": 13.382}, "sites": [["Nb", "2a", 0, 0, 0], ["V", "4j", 0.5, 0, 0.1883], ["B", "4i", 0, 0, 0.4304], ["B", "4j", 0.5, 0, 0.3592]], "relaxed_in": "r²SCAN", "starting_structure": "a calculated one from the Alexandria database", "slab": {"atoms": 28, "thickness_A": 12.3, "surface_cell": {"a": 3.03, "b": 7.04, "gamma": 77.6}}}, "values": {"surface_energy_J_per_m2": 3.83, "work_function_eV": 4.7, "tensile_surface_stress_averaged_over_directions_N_per_m": 1.1, "outer_atoms_move_out_from_slab_middle_A": {"B": -0.13}}, "ground_state": {"method": "r²SCAN", "program": "dft", "energy_above_hull_meV_per_atom": 13, "magnetic_order": "none"}, "notes_on_the_results": {"notes": ["Another cut of this face gives 4.05 J/m²."]}, "run_times": {"this_property": ["The learned potential PET-OMat, first guess at the structure, which DFT may not use (7 atoms): 9 s on 4 vCPUs (Intel Xeon).", "The learned potential PET-OMat, screening and relaxations of candidate slabs, 3 runs (at most 112 atoms): from 32 s (1 face) to 2.3 min (14 faces) on 16 vCPUs, summing to 3.8 min.", "r²SCAN relaxation in a fixed cell (35 atoms, 54 k-points, cell with vacuum, 5 steps): 4 s on one H100 GPU.", "r²SCAN relaxation in a fixed cell, 3 runs (cell with vacuum): from 12 s (14 atoms, 144 k-points, 5 steps) to 64 s (56 atoms, 36 k-points, 6 steps) on 16 vCPUs (Intel Xeon), summing to 2.0 min.", "r²SCAN single point, 3 runs: from 45 s (7 atoms, 3,240 k-points) to 1.8 min (35 atoms, 104 k-points, cell with vacuum) on 4 vCPUs (Intel Xeon 6975P-C), summing to 3.7 min.", "r²SCAN single point, 5 runs: from 22 s (7 atoms, 3,168 k-points) to 71 s (56 atoms, 72 k-points, cell with vacuum) on 16 vCPUs (Intel Xeon), summing to 3.2 min.", "Together these used 2.7 vCPU-hours and 4 s of an H100.", "These runs were for 4 cuts of its faces together."]}}